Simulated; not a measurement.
{"material": "amorphous Al₁O₁.₀₉N₀.₂₇ on monolayer WS₂", "family": "amorphous insulators on monolayer channels", "design": {"channel": "WS2", "host": "Al", "guest": null, "share": 0.4, "nitrogen": 0.2}, "what": "one periodic stack of amorphous Al₁O₁.₀₉N₀.₂₇ and monolayer WS₂, with two interfaces", "formula": "Al59W12H8N17O67S24", "method": "A stack is periodic, with one perfect trigonal prismatic sheet of 12 formula units between the two faces of a film of the insulator. The film was melted and quenched alone by the learned potential PET-MAD, with every mass set to 25 u, and four hydrogens on each face, which extra anions balance (two H₂O in an oxide). Restraints kept it within 21 Å, the anions apart, and each hydrogen on an anion near its face. That potential, with D3's dispersion, laid the sheet on the film and set the stack's height. Then r²SCAN+rVV10 relaxed its atoms for up to about eight steps at Γ, and r²SCAN at one other k-point lined up the sheet and the film's middle by the potentials at their atoms. The insulator's edges are medians over 6 cells of the glass alone, which PET-MAD quenched and r²SCAN relaxed. They are from PBE0 with 1/ε∞ of exact exchange, in one snapshot of PET-MAD's zero-point and 300 K vibrations. The sheet is cut from the 2H crystal, as r²SCAN+rVV10 relaxes that. Its edges are the free sheet's in HSE06, each moved as spin–orbit coupling moves r²SCAN's. The code is our DFT code, but for the crystal, the spin–orbit shifts and the glass's ε∞, which are VASP's.", "check_against_measurements": {"summary": "This method failed its check, against 20 barriers for holes by photoemission on MoS₂ and WS₂ of one or more layers. A change of insulator was 1.31 eV off (root mean square), where 0.5 was allowed and predicting no change gives 1.28. The values were 1.0 eV off, and the worst, one each of TiO₂ and ZnO, 2.5 eV. Three changes of channel on silica were 0.95 eV off, against 0.57. Six conduction edges by internal photoemission were from 0.4 eV too low to 1.4 eV too high. These figures are from before hydrogen was tethered to the anions in the melt. The channel's gap, which the barrier for electrons subtracts, is unchecked, as are the density, the permittivity and the bonds.", "properties": {}}, "caveats": ["The barriers rest on the dipoles of the film's faces, which the potential and the assumed amount of hydrogen set, and the standard errors leave that out. The potential feels no long-range field, and nothing keeps a film unpolarised. So a stack's barriers are for the film's middle, between faces whose own can differ by 2 eV. An insulator that is grown on a sheet may meet it quite differently, and its screening of the sheet's gap isn't included.", "A stack has a gap if r²SCAN gives it over 0.3 eV at its one k-point. The others are averaged in, and the mean is unsound if they are the majority.", "By our own rule, a cell is partly crystallised if its cations' strongest Bragg peak is over half a perfect crystal's. Glassy ones have 0.15 to 0.4 of it, and some lie between.", "The hybrid's gaps of these glasses can miss those of real films by about 2 eV either way. Silica's is 9.9 eV against a measured 8.9 (Afanas'ev and Stesmans, 2000).", "The quick quench leaves defects in some films, such as molecules of water, or silicon with under four anions."], "against_photoemission": "This very pair wasn't compared. In the check's Al₂O₃ on monolayer WS₂, the barrier for holes is 0.32 eV above one group's measured value. Nitrogen moves the valence edge, and this design may miss by another amount.", "this_stack": {"electron_barrier_ev": 1.012, "hole_barrier_ev": 2.825, "r2scan_gap_at_one_k_point_ev": 1.525}, "mean_of_all_stacks": {"electron_barrier_ev": 1.687, "hole_barrier_ev": 2.151, "percent_with_a_gap": 100.0}, "partly_crystallised": false, "strongest_bragg_peak_of_the_cations": 0.238, "closest_pair_across_without_hydrogen": {"atoms": "S–O", "angstrom": 2.96}, "hydrogens_on_no_anion": 0, "oxygens_with_two_or_more_hydrogens": 0, "quench_ps": 14.4, "structure_from_learned_potential": {"lattice_angstrom": [[10.97, 0.0, 0.0], [-5.485, 9.5, 0.0], [0.0, 0.0, 25.767]], "sites_fractional": [["W", 0.1666, 0.6549, 0.0598], ["S", 0.8332, 0.3217, 0.9992], ["S", 0.8334, 0.3222, 0.1206], ["W", 0.3328, 0.9873, 0.0598], ["S", 0.0001, 0.6547, 0.9992], ["S", 0.9998, 0.6557, 0.1204], ["W", 0.1659, 0.1547, 0.0598], ["S", 0.8327, 0.8223, 0.9994], ["S", 0.8341, 0.8222, 0.1206], ["W", 0.3333, 0.4888, 0.0598], ["S", 0.9998, 0.1546, 0.9991], ["S", 0.0005, 0.1554, 0.1206], ["W", 0.4996, 0.8217, 0.0602], ["S", 0.1666, 0.4881, 0.9991], ["S", 0.1664, 0.4883, 0.1204], ["W", 0.5002, 0.3226, 0.0601], ["S", 0.1661, 0.9881, 0.9991], ["S", 0.1663, 0.9871, 0.1196], ["W", 0.6665, 0.6555, 0.06], ["S", 0.3328, 0.3215, 0.9994], ["S", 0.333, 0.3217, 0.1203], ["W", 0.8331, 0.9887, 0.0602], ["S", 0.5, 0.6557, 0.9993], ["S", 0.4997, 0.6551, 0.1207], ["W", 0.6675, 0.1552, 0.0602], ["S", 0.3333, 0.8215, 0.9991], ["S", 0.3326, 0.8221, 0.1207], ["W", 0.8335, 0.4884, 0.0598], ["S", 0.5006, 0.1554, 0.0003], ["S", 0.4991, 0.155, 0.1204], ["W", 0.9992, 0.821, 0.0595], ["S", 0.667, 0.4888, 0.9994], ["S", 0.6668, 0.4888, 0.1205], ["W", 0.9997, 0.3214, 0.0598], ["S", 0.6666, 0.9882, 0.9994], ["S", 0.6662, 0.9885, 0.1209], ["O", 0.4157, 0.485, 0.7872], ["Al", 0.5347, 0.6174, 0.8365], ["O", 0.5661, 0.8854, 0.449], ["Al", 0.0892, 0.1154, 0.822], ["O", 0.3667, 0.2059, 0.413], ["O", 0.5139, 0.964, 0.5461], ["O", 0.4701, 0.7312, 0.8074], ["N", 0.4563, 0.0381, 0.3478], ["Al", 0.4173, 0.2675, 0.6323], ["O", 0.7483, 0.0599, 0.3824], ["N", 0.803, 0.8414, 0.449], ["O", 0.6925, 0.1694, 0.2848], ["Al", 0.0346, 0.6168, 0.292], ["Al", 0.7507, 0.9789, 0.4428], ["Al", 0.7227, 0.3432, 0.3098], ["O", 0.7382, 0.7009, 0.6246], ["Al", 0.1448, 0.0465, 0.5371], ["Al", 0.2553, 0.6008, 0.4174], ["N", 0.655, 0.9824, 0.6515], ["O", 0.0445, 0.8079, 0.4484], ["O", 0.2436, 0.1146, 0.3153], ["O", 0.1681, 0.5664, 0.3026], ["O", 0.4736, 0.9014, 0.7263], ["Al", 0.4925, 0.0077, 0.2817], ["O", 0.3662, 0.1967, 0.8046], ["Al", 0.8483, 0.0917, 0.6679], ["Al", 0.2913, 0.1653, 0.7434], ["Al", 0.9006, 0.7929, 0.3256], ["O", 0.9736, 0.8758, 0.5532], ["O", 0.9059, 0.9915, 0.8268], ["N", 0.8714, 0.1433, 0.738], ["O", 0.3948, 0.3048, 0.6995], ["O", 0.0682, 0.3924, 0.5255], ["Al", 0.8217, 0.1764, 0.3303], ["O", 0.376, 0.0298, 0.242], ["O", 0.7117, 0.8388, 0.7359], ["Al", 0.0679, 0.0736, 0.3112], ["Al", 0.0422, 0.5178, 0.7716], ["O", 0.518, 0.5185, 0.4086], ["O", 0.3438, 0.8992, 0.4502], ["O", 0.857, 0.2954, 0.5868], ["O", 0.2295, 0.9888, 0.7201], ["O", 0.1908, 0.4332, 0.3933], ["O", 0.4606, 0.8341, 0.2735], ["O", 0.4889, 0.4539, 0.6136], ["O", 0.8193, 0.463, 0.6649], ["O", 0.5791, 0.1295, 0.4426], ["O", 0.5585, 0.3493, 0.3259], ["Al", 0.7972, 0.8053, 0.519], ["Al", 0.736, 0.405, 0.7289], ["O", 0.3246, 0.0697, 0.5221], ["Al", 0.066, 0.4046, 0.604], ["N", 0.4417, 0.6151, 0.6978], ["N", 0.7175, 0.6762, 0.3419], ["Al", 0.0646, 0.2138, 0.4883], ["Al", 0.9979, 0.6132, 0.6617], ["Al", 0.3235, 0.5802, 0.7694], ["Al", 0.7896, 0.9895, 0.7803], ["Al", 0.0864, 0.1515, 0.6202], ["O", 0.8, 0.3629, 0.4798], ["O", 0.323, 0.9096, 0.6231], ["O", 0.867, 0.4797, 0.2787], ["Al", 0.6011, 0.9003, 0.5875], ["Al", 0.7105, 0.4612, 0.4946], ["Al", 0.6591, 0.557, 0.585], ["Al", 0.2643, 0.7322, 0.5978], ["Al", 0.4239, 0.0455, 0.5741], ["N", 0.2345, 0.1153, 0.6163], ["N", 0.5366, 0.19, 0.6205], ["O", 0.6647, 0.5308, 0.7334], ["Al", 0.4041, 0.1687, 0.3477], ["N", 0.3807, 0.512, 0.3065], ["Al", 0.7607, 0.2272, 0.4279], ["Al", 0.405, 0.5648, 0.6284], ["Al", 0.1766, 0.4132, 0.3269], ["O", 0.2622, 0.463, 0.5873], ["O", 0.3739, 0.7392, 0.3764], ["Al", 0.4776, 0.9415, 0.3994], ["Al", 0.4082, 0.3673, 0.4454], ["N", 0.0283, 0.7994, 0.6582], ["O", 0.9317, 0.79, 0.7696], ["Al", 0.0595, 0.2697, 0.7248], ["Al", 0.7025, 0.6657, 0.4132], ["O", 0.0047, 0.9093, 0.2759], ["Al", 0.4859, 0.9032, 0.7967], ["O", 0.1066, 0.6214, 0.4359], ["O", 0.717, 0.7139, 0.8233], ["O", 0.1829, 0.2572, 0.8601], ["O", 0.2627, 0.3503, 0.4824], ["O", 0.1351, 0.1726, 0.754], ["Al", 0.5531, 0.0679, 0.6816], ["Al", 0.0698, 0.8181, 0.7299], ["Al", 0.9906, 0.9298, 0.4312], ["O", 0.1623, 0.1042, 0.2202], ["Al", 0.5627, 0.8168, 0.6978], ["Al", 0.8819, 0.2952, 0.5189], ["O", 0.1481, 0.4432, 0.7473], ["O", 0.8136, 0.3186, 0.3668], ["Al", 0.368, 0.6881, 0.3106], ["N", 0.0367, 0.2655, 0.6532], ["Al", 0.2035, 0.9562, 0.6505], ["O", 0.9925, 0.6965, 0.3466], ["N", 0.8585, 0.4009, 0.7774], ["Al", 0.3598, 0.3093, 0.8619], ["O", 0.1414, 0.7783, 0.2539], ["O", 0.3681, 0.1605, 0.8958], ["O", 0.0976, 0.0721, 0.4704], ["Al", 0.3049, 0.0378, 0.8429], ["Al", 0.4282, 0.8316, 0.4949], ["O", 0.4364, 0.7323, 0.6014], ["O", 0.7161, 0.8845, 0.5488], ["Al", 0.9219, 0.8343, 0.8387], ["O", 0.3418, 0.6348, 0.4813], ["Al", 0.751, 0.7066, 0.7573], ["O", 0.9153, 0.7429, 0.8932], ["N", 0.6235, 0.2124, 0.7256], ["O", 0.6659, 0.0347, 0.8057], ["N", 0.017, 0.223, 0.3076], ["O", 0.3588, 0.9203, 0.8291], ["Al", 0.1767, 0.7817, 0.4733], ["Al", 0.2547, 0.4808, 0.5194], ["Al", 0.7561, 0.2081, 0.7684], ["Al", 0.9092, 0.8366, 0.6208], ["O", 0.0765, 0.1626, 0.5533], ["O", 0.7916, 0.5696, 0.4357], ["O", 0.2014, 0.6214, 0.8088], ["Al", 0.5461, 0.5128, 0.3368], ["N", 0.8737, 0.1633, 0.4717], ["O", 0.9325, 0.9971, 0.6448], ["N", 0.4841, 0.4836, 0.8844], ["Al", 0.7307, 0.334, 0.6132], ["Al", 0.9647, 0.6406, 0.4115], ["Al", 0.2015, 0.9843, 0.255], ["O", 0.9809, 0.9587, 0.366], ["O", 0.2466, 0.7679, 0.5325], ["Al", 0.4423, 0.152, 0.4645], ["O", 0.5256, 0.3383, 0.4863], ["N", 0.1108, 0.5816, 0.6221], ["O", 0.1214, 0.9709, 0.8344], ["O", 0.0645, 0.6547, 0.7286], ["O", 0.6869, 0.6174, 0.5199], ["Al", 0.4831, 0.4806, 0.725], ["O", 0.7255, 0.4473, 0.5664], ["H", 0.0114, 0.2299, 0.268], ["H", 0.2482, 0.1838, 0.208], ["H", 0.2292, 0.7864, 0.2419], ["H", 0.3874, 0.4996, 0.2673], ["H", 0.4087, 0.1583, 0.9289], ["H", 0.9976, 0.7698, 0.914], ["H", 0.5404, 0.4987, 0.9172], ["H", 0.236, 0.7124, 0.8254]]}, "structure_after_r2scan": {"lattice_angstrom": [[10.97, 0.0, 0.0], [-5.485, 9.5, 0.0], [0.0, 0.0, 25.767]], "sites_fractional": [["W", 0.1633, 0.6393, 0.0745], ["S", 0.8304, 0.306, 0.0131], ["S", 0.8298, 0.3056, 0.1352], ["W", 0.3303, 0.9723, 0.0744], ["S", 0.9968, 0.6391, 0.0134], ["S", 0.9957, 0.6382, 0.1352], ["W", 0.1627, 0.1388, 0.0746], ["S", 0.8294, 0.8057, 0.0136], ["S", 0.8299, 0.8058, 0.1356], ["W", 0.33, 0.473, 0.0744], ["S", 0.9965, 0.1387, 0.0134], ["S", 0.9961, 0.1393, 0.1352], ["W", 0.4965, 0.806, 0.0747], ["S", 0.1636, 0.4729, 0.0134], ["S", 0.163, 0.4723, 0.1355], ["W", 0.4971, 0.3061, 0.0741], ["S", 0.1628, 0.972, 0.0135], ["S", 0.1633, 0.9712, 0.135], ["W", 0.6632, 0.6393, 0.0746], ["S", 0.3293, 0.3059, 0.0136], ["S", 0.3306, 0.3062, 0.135], ["W", 0.8298, 0.9724, 0.0745], ["S", 0.4967, 0.6397, 0.0137], ["S", 0.4965, 0.6392, 0.1356], ["W", 0.6638, 0.1395, 0.0739], ["S", 0.3301, 0.8057, 0.0136], ["S", 0.3299, 0.8062, 0.1356], ["W", 0.8298, 0.4722, 0.0742], ["S", 0.4964, 0.139, 0.0133], ["S", 0.4978, 0.1398, 0.1348], ["W", 0.9958, 0.805, 0.0744], ["S", 0.6634, 0.4731, 0.0133], ["S", 0.6634, 0.4721, 0.1353], ["W", 0.9965, 0.3057, 0.0741], ["S", 0.6632, 0.9718, 0.0135], ["S", 0.6634, 0.9733, 0.1355], ["O", 0.4203, 0.4916, 0.7835], ["Al", 0.5369, 0.6212, 0.8337], ["O", 0.5667, 0.8876, 0.4458], ["Al", 0.0929, 0.1209, 0.8196], ["O", 0.3684, 0.2078, 0.4095], ["O", 0.5148, 0.9691, 0.5423], ["O", 0.4736, 0.7366, 0.804], ["N", 0.4565, 0.0372, 0.3437], ["Al", 0.4198, 0.2725, 0.6295], ["O", 0.7446, 0.0615, 0.3781], ["N", 0.804, 0.8448, 0.4439], ["O", 0.6902, 0.1701, 0.2796], ["Al", 0.0309, 0.617, 0.2881], ["Al", 0.7509, 0.982, 0.4384], ["Al", 0.7187, 0.3434, 0.3049], ["O", 0.7416, 0.7048, 0.6209], ["Al", 0.1434, 0.0478, 0.5308], ["Al", 0.2549, 0.6028, 0.4133], ["N", 0.6577, 0.9874, 0.6478], ["O", 0.0463, 0.814, 0.4419], ["O", 0.2352, 0.0967, 0.3165], ["O", 0.1641, 0.5671, 0.2994], ["O", 0.4775, 0.9072, 0.7232], ["Al", 0.4902, 0.0092, 0.2774], ["O", 0.3693, 0.2018, 0.8037], ["Al", 0.852, 0.097, 0.6637], ["Al", 0.2968, 0.1716, 0.7417], ["Al", 0.8951, 0.7928, 0.3199], ["O", 0.9753, 0.8785, 0.5487], ["O", 0.9097, 0.9968, 0.8231], ["N", 0.8755, 0.1487, 0.734], ["O", 0.3991, 0.3102, 0.697], ["O", 0.0694, 0.3939, 0.5216], ["Al", 0.8187, 0.1771, 0.3256], ["O", 0.3732, 0.036, 0.2386], ["O", 0.7161, 0.844, 0.7324], ["Al", 0.0669, 0.0761, 0.3013], ["Al", 0.0467, 0.5231, 0.768], ["O", 0.5164, 0.5194, 0.4044], ["O", 0.3466, 0.9047, 0.4459], ["O", 0.8579, 0.2984, 0.5828], ["O", 0.2328, 0.9948, 0.7175], ["O", 0.1855, 0.4336, 0.3899], ["O", 0.4532, 0.8334, 0.2678], ["O", 0.4908, 0.459, 0.6104], ["O", 0.8225, 0.4682, 0.6615], ["O", 0.5815, 0.1336, 0.4392], ["O", 0.5541, 0.348, 0.3212], ["Al", 0.7993, 0.8093, 0.514], ["Al", 0.7408, 0.4113, 0.7259], ["O", 0.3242, 0.0728, 0.5181], ["Al", 0.0679, 0.4089, 0.5999], ["N", 0.4447, 0.6212, 0.694], ["N", 0.7131, 0.6762, 0.337], ["Al", 0.0651, 0.2175, 0.4835], ["Al", 0.0012, 0.6191, 0.658], ["Al", 0.3281, 0.5863, 0.7655], ["Al", 0.7935, 0.9949, 0.7766], ["Al", 0.0901, 0.157, 0.6155], ["O", 0.8021, 0.3678, 0.4759], ["O", 0.3221, 0.9136, 0.6186], ["O", 0.8632, 0.4806, 0.2736], ["Al", 0.6039, 0.906, 0.5832], ["Al", 0.7116, 0.4651, 0.4905], ["Al", 0.6611, 0.5614, 0.5812], ["Al", 0.2649, 0.7375, 0.5929], ["Al", 0.4251, 0.0505, 0.5706], ["N", 0.2387, 0.1221, 0.6136], ["N", 0.5389, 0.1943, 0.6174], ["O", 0.6688, 0.537, 0.7302], ["Al", 0.4021, 0.1654, 0.3445], ["N", 0.3753, 0.5102, 0.3025], ["Al", 0.7619, 0.2312, 0.4237], ["Al", 0.4068, 0.5713, 0.6244], ["Al", 0.1711, 0.4131, 0.3234], ["O", 0.2647, 0.4678, 0.5833], ["O", 0.3747, 0.7398, 0.3723], ["Al", 0.481, 0.9443, 0.3954], ["Al", 0.4092, 0.3688, 0.4416], ["N", 0.0311, 0.8055, 0.6554], ["O", 0.9358, 0.7937, 0.7672], ["Al", 0.0641, 0.2748, 0.721], ["Al", 0.7008, 0.6682, 0.4082], ["O", 0.0005, 0.9019, 0.2693], ["Al", 0.49, 0.9089, 0.7938], ["O", 0.1076, 0.6264, 0.4312], ["O", 0.7194, 0.7186, 0.8204], ["O", 0.1855, 0.2622, 0.8579], ["O", 0.2641, 0.3529, 0.4784], ["O", 0.1404, 0.1792, 0.7517], ["Al", 0.5572, 0.0738, 0.6784], ["Al", 0.0737, 0.8232, 0.7269], ["Al", 0.9913, 0.9354, 0.4235], ["O", 0.1536, 0.1227, 0.2318], ["Al", 0.5664, 0.8225, 0.6946], ["Al", 0.8832, 0.2985, 0.5146], ["O", 0.153, 0.4491, 0.7432], ["O", 0.8109, 0.3199, 0.3619], ["Al", 0.3644, 0.6883, 0.3062], ["N", 0.0398, 0.2703, 0.6491], ["Al", 0.2063, 0.9629, 0.6476], ["O", 0.9878, 0.6968, 0.3419], ["N", 0.8627, 0.4063, 0.7743], ["Al", 0.3617, 0.3137, 0.8614], ["O", 0.145, 0.78, 0.252], ["O", 0.3694, 0.164, 0.8956], ["O", 0.0958, 0.0749, 0.4646], ["Al", 0.3082, 0.0427, 0.8418], ["Al", 0.4284, 0.8355, 0.4912], ["O", 0.4381, 0.7376, 0.5964], ["O", 0.7185, 0.888, 0.5448], ["Al", 0.9246, 0.8395, 0.8362], ["O", 0.3413, 0.638, 0.4774], ["Al", 0.7553, 0.7122, 0.7546], ["O", 0.9168, 0.7513, 0.8918], ["N", 0.6285, 0.2186, 0.7223], ["O", 0.6703, 0.0404, 0.8021], ["N", 0.0124, 0.2259, 0.3032], ["O", 0.3644, 0.9273, 0.827], ["Al", 0.1781, 0.7882, 0.4679], ["Al", 0.256, 0.4835, 0.5154], ["Al", 0.7607, 0.2139, 0.7651], ["Al", 0.9118, 0.8412, 0.6166], ["O", 0.0791, 0.1651, 0.5484], ["O", 0.7915, 0.5737, 0.4317], ["O", 0.205, 0.6245, 0.8058], ["Al", 0.5429, 0.5131, 0.3323], ["N", 0.8749, 0.1675, 0.4668], ["O", 0.9349, 0.0021, 0.6397], ["N", 0.4861, 0.4892, 0.8826], ["Al", 0.733, 0.3389, 0.6097], ["Al", 0.9643, 0.6441, 0.4069], ["Al", 0.1981, 0.9799, 0.2548], ["O", 0.9737, 0.9611, 0.3583], ["O", 0.2465, 0.7737, 0.5277], ["Al", 0.4436, 0.154, 0.4605], ["O", 0.5269, 0.3409, 0.4827], ["N", 0.112, 0.5863, 0.6174], ["O", 0.125, 0.976, 0.8322], ["O", 0.0692, 0.6603, 0.7249], ["O", 0.6887, 0.6216, 0.5161], ["Al", 0.4873, 0.4867, 0.7214], ["O", 0.7268, 0.4511, 0.5627], ["H", 0.0079, 0.2378, 0.2636], ["H", 0.2392, 0.2113, 0.227], ["H", 0.2322, 0.7854, 0.2404], ["H", 0.3816, 0.4973, 0.2633], ["H", 0.3806, 0.1527, 0.932], ["H", 0.9978, 0.7827, 0.9136], ["H", 0.5479, 0.5062, 0.914], ["H", 0.2388, 0.7127, 0.8243]]}, "definitions": "The barrier for holes is the channel's valence edge less the insulator's, and that for electrons is the insulator's conduction edge less the channel's. By our own rule, the glass's valence edge passes over one filled level for every 20 anions, which in oxides usually puts it 0.2 to 0.7 eV under the highest, and with nitrogen can put it further. Its conduction edge passes over up to as many empty levels that are spread over fewer than ten atoms.", "run_times": ["r²SCAN and HSE06 on the channel in our DFT code, 2 runs (3 to 12 atoms): 22 to 28 s each on 16 vCPUs (AMD EPYC, Intel Xeon).", "melt, quench and vibrations of the glass with PET-MAD, 6 runs (130 atoms): 1,934 to 3,005 s each on 4 vCPUs (AMD EPYC).", "r²SCAN relaxation of the glass in our DFT code, 6 runs (130 atoms): 76 to 394 s each on 16 vCPUs (AMD EPYC, Intel Xeon).", "levels of the glass in our DFT code, once with HSE06 and twice with dielectric-dependent PBE0, 6 runs (130 atoms): 138 to 437 s each on 16 vCPUs (AMD EPYC, Intel Xeon).", "melt and quench of the film with PET-MAD, 16 runs (151 atoms): 1,506 to 2,755 s each on 4 vCPUs (AMD EPYC, Intel Xeon).", "relaxation of the sheet on the film with PET-MAD and D3, 16 runs (187 atoms): 468 to 978 s each on 4 vCPUs (AMD EPYC, Intel Xeon).", "r²SCAN+rVV10 relaxation of the stack in our DFT code, 16 runs (187 atoms): 49 to 110 s each on 16 vCPUs (AMD EPYC, Intel Xeon)."]}